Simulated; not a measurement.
{"formula": "Sc2AuAl", "space_group": "Amm2", "property": "Bader charges", "method": {"name": "r²SCAN, with Bader's analysis of the density", "program": "our DFT code", "known_error": "In our tests on over 100 crystals, our DFT code's and VASP's mean charges of an element differed by 0.01 e in the median, and by about 0.3 e at most, in perchlorates, where our DFT code's match a calculation with all the electrons."}, "notes": ["Sites are numbered by element in the order of the structure's list, and are given only where an element's atoms differ by 0.05 e or more.", "A Bader charge is not an oxidation state: in a salt it's usually smaller, and in an alloy it also counts how the atoms share the space.", "Our own script averages the atoms' charges, and gives any maximum of the density on a bond between two like atoms of a non-metal or metalloid to those atoms.", "Electrons between the atoms, as in an electride, count as an atom's unless the density has a maximum there.", "The values leave out spin–orbit coupling."], "caution": "The crystal's structure or ground state is in some doubt; see the notes after the results.", "values": {"mean_charges_e": {"Sc": 1.51, "Au": -2.43, "Al": -0.59}, "charges_of_unlike_sites_e": {"Sc1": 1.46, "Sc2": 1.55}, "mean_basin_volumes_Å3": {"Sc": 12.4, "Au": 32.5, "Al": 23.1}}, "structure": {"cell": {"a": 4.365, "b": 3.448, "c": 10.702}, "sites": [["Sc", "2a", 0, 0, 0], ["Sc", "2b", 0.5, 0, 0.308], ["Au", "2a", 0, 0, 0.7304], ["Al", "2b", 0.5, 0, 0.582]], "relaxed_in": "r²SCAN", "starting_structure": "a calculated one from the Alexandria database"}, "ground_state": {"method": "r²SCAN", "program": "our DFT code", "energy_above_hull_meV_per_atom": 41, "magnetic_order": "ferromagnetic", "kind_of_order_is_decided_in_this_method": false}, "notes_on_the_results": {"notes": ["The remaining notes are on the crystal's structure and ground state.", "The magnetic order is undecided, since the lowest states are too close to rank with confidence. DFT often gives a metal weak moments that the real one lacks, so this one's may not be real."]}, "run_times": {"this_property": ["Our DFT code, r²SCAN single point with Bader charges (4 atoms, 2,700 k-points, spin-polarised): 83 s on 16 vCPUs (Intel Xeon)."]}}